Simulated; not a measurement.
{"formula": "RbFeTeO6", "space_group": "P312", "property": "effective masses", "method": {"name": "r²SCAN+U without spin–orbit coupling or phonons, as the bare bands' conductivity masses, averaged over each edge's carriers at 300 K", "program": "The DFT code and BoltzTraP2 26.3.1"}, "notes": ["A carrier's mass is the harmonic mean over directions.", "The distance to the next band is the least at one k-point, among the states within 0.1 eV of the edge.", "A density-of-states mass is that of one band with both spins which would hold as many carriers.", "The moments are held in their order, which a real crystal may have lost at 300 K. Another order, even of nearly the same energy, can halve or double a heavy mass.", "These masses can depend strongly on the U, and with the same U two codes differed by a quarter in one of our tests. Real carriers in such a crystal may hop as small polarons, which are left out.", "Coordinates of k are in the reciprocal axes of the conventional cell.", "The remaining notes are on the crystal's structure and ground state.", "In our tests on oxides, the gap in r²SCAN with a U missed measured ones by 0.5 eV on average, and was about as often too wide as too narrow.", "r²SCAN+U can choose the wrong magnetic order, or give one to a crystal that really has none."], "caution": "Some of these results are doubtful; see the notes after them.", "values": {"electron_mass_mₑ": 3.1, "electron_masses_by_direction_mₑ": {"in the ab plane": 2.2, "along c": 12}, "electron_density_of_states_mass_mₑ": 3.1, "effective_density_of_conduction_states_at_300_K_per_cm3": 1.4e+20, "conduction_bottom_at": "near k = (0.33, 0.33, 0.12)", "distance_to_the_next_conduction_band_of_its_spin_eV": 0.46, "distance_to_the_conduction_bottom_of_the_other_spin_eV": 0.43, "hole_mass_mₑ": 9.7, "hole_masses_by_direction_mₑ": {"in the ab plane": 7.3, "along c": 29}, "hole_density_of_states_mass_mₑ": 15, "effective_density_of_valence_states_at_300_K_per_cm3": 1.5e+21, "valence_top_at": "M", "distance_to_the_next_valence_band_of_its_spin_eV": 0.03, "distance_to_the_valence_top_of_the_other_spin_eV": 0.07}, "structure": {"cell": {"a": 5.054, "c": 6.388}, "sites": [["Rb", "1a", 0, 0, 0], ["Fe", "1d", "1/3", "2/3", 0.5], ["Te", "1f", "2/3", "1/3", 0.5], ["O", "6l", 0.0089, 0.3885, 0.3328]], "relaxed_in": "r²SCAN+U (U = 2.5 eV on Fe)", "starting_structure": "a calculated one from the Alexandria database"}, "ground_state": {"method": "r²SCAN+U", "program": "dft", "energy_above_hull_meV_per_atom": 69, "magnetic_order": "ferromagnetic", "kind_of_order_is_decided_in_this_method": false}, "notes_on_the_results": {"notes": ["HSE06 puts the valence top near k = (0.5, −0.25, 0.25), so the holes' masses may differ from these.", "The remaining notes are on the crystal's structure and ground state.", "The magnetic order is undecided, since the lowest states are too close to rank with confidence."], "on_the_method": {"known_error": "We have no test on magnets or on bands as narrow as its electrons' and holes', whose masses depend strongly on the functional and the U, and whose real carriers often hop as small polarons."}}, "run_times": {"this_property": ["r²SCAN+U single point with band energies, 4 runs (9 atoms, 294 k-points, spin-polarised): from 13 s (bands at 55 k-points) to 27 s (bands at 320 k-points) on 16 vCPUs (AMD EPYC), summing to 89 s.", "r²SCAN+U single point with band energies, 2 runs (9 atoms, 294 k-points, spin-polarised): 22 s (bands at 7 k-points) and 22 s (bands at 1 k-point) on 4 vCPUs (AMD EPYC).", "BoltzTraP2, band interpolation and Boltzmann transport (9 atoms, 12 bands, 302 irreducible k-points): 12 s on 4 vCPUs (AMD EPYC).", "Together these used 27 vCPU-minutes."]}}